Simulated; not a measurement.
{"material": "amorphous Hf₆₇Zr₂₅Al₈ oxide", "nominal_atomic_percent": {"Al": 2.7, "Hf": 22.64, "O": 66.22, "Zr": 8.45}, "how_its_cells_were_made": "The learned potential PET-MAD-S 1.6 cooled 6 melts of about 100 atoms (starting temperature 4300 to 4500 K) at 95 to 98 K/ps, with its pressure corrected to DFT's, to 45% of their starting temperature, and then to 300 K in a few ps. VASP, in r²SCAN+rVV10 without spin, then relaxed each glass's atoms and volume at 0 K. Springs kept the hot anions from pairing. So fast a quench leaves more disorder than a real glass has, and the composition may really crystallise or unmix.", "cell": "Number 5 of 6. One cell's values scatter about the glass's.", "atoms_in_the_cell": {"Al": 4, "Hf": 22, "O": 66, "Zr": 8}, "structure": {"method": "A learned potential's quench, last relaxed in r²SCAN+rVV10 by our DFT code.", "cubic_cell_side_angstrom": 10.618, "positions_angstrom": {"Al": [[6.1, 5.52, 8.81], [5.73, 8.25, 8.32], [7.45, 1.53, 4.2], [1.53, 3.41, 9.25]], "Hf": [[9.32, 6.9, 5.24], [0.23, 3.45, 1.19], [3.27, 1.04, 8.41], [7.58, 3.16, 7.62], [5.45, 6.34, 1.29], [3.34, 3.21, 3.34], [0.55, 0.29, 0.11], [6.42, 0.64, 9.01], [8.48, 5.24, 2.57], [4.88, 7.11, 5.6], [10.31, 8.57, 8.6], [1.54, 9.35, 6.01], [7.93, 9.64, 6.54], [1.22, 6.28, 7.12], [4.73, 10.44, 5.64], [10.23, 1.42, 7.29], [2.93, 8.64, 10.08], [10.32, 7.96, 1.55], [4.17, 3.31, 0.2], [6.39, 4.12, 4.4], [9.29, 5.57, 10.0], [7.75, 2.13, 1.15]], "O": [[2.18, 4.3, 0.34], [1.86, 4.57, 7.9], [5.17, 1.02, 7.37], [8.05, 0.9, 7.41], [3.43, 3.06, 8.86], [0.08, 5.86, 1.08], [5.65, 4.09, 7.66], [10.56, 6.46, 8.64], [10.6, 5.27, 5.84], [6.82, 0.67, 2.63], [1.66, 8.28, 7.9], [8.94, 0.59, 4.04], [6.04, 8.37, 1.68], [7.3, 2.74, 5.61], [9.53, 6.9, 3.21], [5.61, 6.68, 7.49], [2.68, 3.33, 5.42], [0.89, 8.59, 10.43], [8.5, 8.74, 4.82], [4.88, 5.12, 5.21], [1.33, 1.92, 8.12], [3.51, 6.88, 0.26], [6.42, 5.29, 2.72], [7.82, 6.37, 0.92], [3.15, 6.24, 6.55], [7.42, 2.28, 9.51], [6.11, 7.84, 4.27], [2.9, 0.18, 6.57], [7.81, 5.03, 8.71], [6.85, 0.04, 0.28], [5.84, 2.52, 1.1], [10.08, 4.03, 3.12], [5.05, 2.58, 4.12], [9.93, 10.56, 9.25], [7.18, 9.33, 8.66], [3.95, 7.01, 2.81], [9.83, 1.59, 1.4], [4.48, 10.38, 3.54], [4.09, 4.57, 1.94], [4.64, 1.16, 10.02], [3.51, 8.64, 5.24], [3.53, 9.6, 1.18], [9.49, 3.21, 7.37], [7.67, 3.0, 3.07], [8.86, 7.88, 7.16], [1.97, 4.82, 3.42], [3.53, 1.94, 1.75], [4.4, 9.25, 8.87], [9.21, 7.83, 10.19], [1.36, 2.36, 3.04], [8.56, 9.01, 1.85], [2.21, 10.52, 9.6], [1.54, 10.02, 4.14], [0.21, 1.82, 5.39], [0.65, 7.62, 5.55], [8.02, 5.41, 4.76], [1.34, 2.1, 0.05], [8.73, 3.96, 0.88], [6.72, 0.07, 5.09], [0.37, 9.97, 1.88], [10.51, 3.96, 9.8], [1.52, 7.7, 2.4], [6.12, 7.24, 9.82], [5.8, 8.96, 6.6], [5.34, 4.89, 10.31], [10.34, 9.98, 6.77]], "Zr": [[3.1, 8.82, 3.07], [3.69, 4.28, 6.89], [4.99, 0.58, 1.58], [7.41, 8.58, 0.17], [0.14, 0.74, 3.39], [0.64, 3.73, 4.73], [2.33, 5.9, 1.75], [7.17, 9.27, 3.34]]}}, "density": {"method": "The volume that VASP's r²SCAN+rVV10 gave after the learned potential's quench.", "known_error": "It was 4% from the measured density (root mean square) in 45 oxide glasses and dense films.", "g_per_cm3": 8.07}, "thermal_conductivity": {"method": "Calculated by the harmonic theory of Allen and Feldman, in r²SCAN+rVV10 without spin, by our plane-wave PAW DFT code. That relaxed the cell's atoms again at its volume, to 0.003 eV/Å, and found its force constants by perturbation theory, at 500 eV and Γ. They were interpolated to 4×4×4 wavevectors, with the long-ranged forces of the Born charges. A mode's diffusivity sums its couplings to the others by the heat flux, and we gave that sum's delta function a Gaussian's standard deviation of 1.2 meV, which is four spacings of the lower half of the modes. The modes have Bose–Einstein statistics, and the structure is frozen at every temperature. Anharmonicity, the long free paths of sound waves, any electrons' heat and a film's interfaces are left out.", "known_error": "It usually reads low, and it failed its check on films. For about 55 bulk oxide glasses at room temperature, it gave a median 0.8 of the measured value, and 0.65 to 1.1 for eight in ten. About a quarter of those were measured as diffusivities, which we multiplied by our own heat capacities. For 19 oxide and nitride films the median was 0.8 too, but that range was 0.5 to 1.6, and it predicted the changes between one laboratory's films no better than assuming none. In–Zn and In–Ga–Zn oxides read 0.45 to 0.75, and no oxide of Hf or Zr could be checked. Other temperatures are nearly unchecked, and the cold values can be much lower still, as Si₃N₄'s was at 100 K.", "at_300_k_w_per_m_k": 0.869, "along_x_y_and_z_at_300_k_w_per_m_k": [0.881, 0.856, 0.87], "by_temperature_w_per_m_k": {"100 K": 0.405, "150 K": 0.574, "200 K": 0.704, "250 K": 0.8, "300 K": 0.869, "400 K": 0.956, "500 K": 1.0, "600 K": 1.03}}, "dielectric_response": {"method": "Perturbation theory in r²SCAN+rVV10 by our DFT code, on a shifted 2×2×2 mesh, with the ions' part from the harmonic modes at Γ. One soft mode can dominate that part in a cell.", "known_error": "These weren't themselves checked against measurements. In 356 oxide cells both constants were a median 2% above those of a method in VASP, whose static constant erred by about 25% against measured oxides. That one was 1.6 to 1.8 times too high for five of nine films with much La or Zr, and only 0.4 to 0.6 of the four highest measured constants, those of Nb₂O₅, SrTa₂O₆, LaLuO₃ and a bismuth borate.", "electronic_dielectric_constant": 4.38, "static_dielectric_constant": 19.4, "mean_born_charges_e": {"Al": 3.16, "Hf": 5.0, "O": -2.47, "Zr": 5.02}}, "run_times": ["r²SCAN+rVV10 relaxation, perturbation theory with a field and Allen–Feldman sums in our DFT code (100 atoms): 708 s on 16 vCPUs (AMD EPYC)."]}